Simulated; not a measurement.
{"formula": "Bi2N2Se3", "space_group": "P-1", "property": "relaxed structure and formation energy", "method": {"name": "r²SCAN+rVV10", "program": "dft", "known_error": "On layered crystals in our tests, it missed measured formation enthalpies by 0.08 eV per atom and volumes by 1.9% on average. Its competing phases and elements may have used any of our builds. Put on one zero, their energies agreed within 0.13 meV per atom in nine of ten, but about one magnetic run in fifty ended in another state."}, "notes": ["The values with spin–orbit coupling rest on a further run, with no atom moved. All the others leave it out. In our tests on four compounds of Pb, formation energies lay 0.12 eV per atom below measured enthalpies on average without the coupling, and 0.03 below with it.", "The hull is built from a list of measured and predicted phases of these elements, in the same method. Most of those were relaxed by a learned potential and then loosely by DFT, which in a few left the potential's cell as it was.", "Without spin–orbit coupling, which lowers free atoms of Tl, Pb, Bi and Po, the cohesive energy is too high.", "A label such as Se1 counts that element's sites, in the structure's order.", "The formation energy is relative to rhombohedral Bi, N₂ molecules and trigonal Se.", "Our list of phases has no other structure of this formula, so none was compared.", "Its two gaps alone don't show whether spin–orbit coupling has inverted the bands.", "Without spin–orbit coupling, the gap in r²SCAN+rVV10 of a compound of Pb, Bi or Po can be far wider than the real one, as it is in PbTe and Bi₂Te₃.", "With spin–orbit coupling a gap in r²SCAN+rVV10 is usually too narrow, unless the bands are inverted, so it needn't be nearer the real one than the gap without."], "caution": "Some of these results are doubtful; see the notes after them.", "structure": {"cell": {"a": 4.153, "b": 7.114, "c": 7.87, "alpha": 79.33, "beta": 61.7, "gamma": 73.01}, "sites": [["Bi", "2i", 0.4605, 0.2881, 0.8834], ["N", "2i", 0.4584, 0.952, 0.471], ["Se", "1a", 0, 0, 0], ["Se", "2i", 0.0693, 0.4289, 0.2404]], "relaxed_in": "r²SCAN+rVV10", "before_relaxation": {"source": "a calculated one from the Alexandria database", "space_group": "P-1", "cell": {"a": 4.183, "b": 7.343, "c": 8.612, "alpha": 87.73, "beta": 80.02, "gamma": 73.52}, "sites": [["Bi", "2i", 0.3895, 0.2812, 0.9154], ["N", "2i", 0.4994, 0.9485, 0.4544], ["Se", "1a", 0, 0, 0], ["Se", "2i", 0.197, 0.4596, 0.202]]}}, "values": {"formation_energy_eV_per_atom": -0.223, "energy_above_hull_meV_per_atom": 103, "cohesive_energy_eV_per_atom": 3.48, "band_gap_eV": 0.97, "gap_is_direct": false, "least_direct_gap_eV": 1.31, "density_g_per_cm3": 5.8, "volume_Å3_per_atom": 27.93, "magnetic_order": "none", "formation_energy_with_spin_orbit_eV_per_atom": -0.153, "band_gap_with_spin_orbit_eV": 0.11, "least_direct_gap_with_spin_orbit_eV": 0.4, "dimensions_of_bonding": 2, "is_polar": false, "nearest_neighbours_Å": {"N–N": 1.09, "Bi–Se": 2.7}, "neighbours": {"Bi": "5 Se (1 at 2.70, 2 at 2.93 and 2 at 2.94 Å) [BiSe₅ square pyramid]", "N": "1 N at 1.09 Å", "Se1": "4 Bi at 2.94 Å", "Se2": "3 Bi (1 at 2.70 and 2 at 2.93 Å)"}, "shortest_distances_of_other_pairs_Å": {"Bi–Bi": 3.97}, "lowest_mixture_of_other_formulas": [{"formula": "Bi2Se3", "space_group": "R-3m", "share_of_atoms": 0.714, "formation_energy_eV_per_atom": -0.439, "structure_is_from": "the Materials Project"}, {"formula": "N2", "space_group": "P4_2/mnm", "share_of_atoms": 0.286, "formation_energy_eV_per_atom": -0.047, "structure_is_from": "the Materials Project"}], "energy_above_that_mixture_meV_per_atom": 103}, "notes_on_the_results": {"notes": ["DFT reaches this structure both by itself and after a learned potential has taken the relaxation's first steps. No distortion of lower symmetry was looked for, except any that an order of spins or orbitals brings, so the crystal may be unstable against one.", "The crystal's relaxation moved far from the starting structure.", "Through its 5 Se, Bi shares edges with 5 Bi, and corners with 2 Bi (Bi–Se–Bi 180°). That count leaves out N.", "The strongest bonds, judged by their lengths, form layers and separate N₂ groups, and the shortest contact between those is N–Se at 3.32 Å.", "No moments survive from a start with parallel spins.", "The band gap is indirect, from Γ to the zone-boundary point k = (0, 0.5, 0.5). The least direct gap lies at the zone-boundary point k = (0, 0.5, 0.5). Here k is in the reciprocal axes of the conventional cell."]}, "run_times": {"relaxation_and_ground_state": ["The learned potential PET-MAD, first guess at the structure, which DFT may not use (7 atoms): 18 s on 4 vCPUs (Intel Xeon).", "r²SCAN+rVV10 single point, 3 runs (7 atoms): from 7 s (60 k-points) to 13 s (48 k-points, spin-polarised) on 4 vCPUs (AMD EPYC), summing to 32 s.", "r²SCAN+rVV10 relaxation, 5 runs (7 atoms): from 7 s (48 k-points, 4 steps) to 19 s (192 k-points, 6 steps) on 16 vCPUs (AMD EPYC), summing to 69 s.", "r²SCAN+rVV10 relaxation (7 atoms, 24 k-points, 12 steps): 17 s on 4 vCPUs (AMD EPYC).", "r²SCAN+rVV10 single point with band energies, 2 runs (7 atoms, 128 k-points): 6 s (bands at 30 k-points) and 13 s (bands at 334 k-points) on 16 vCPUs (AMD EPYC).", "r²SCAN+rVV10+SOC single point with band energies, 2 runs (7 atoms, 60 k-points): 10 s (bands at 14 k-points) and 12 s (with a search for the band edges over many further k-points) on 16 vCPUs (AMD EPYC).", "Together these used 34 vCPU-minutes."]}}